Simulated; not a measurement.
{"step": "AlCpI* → Al(Cp)* + I*", "abbreviations": {"Cp": "cyclopentadienyl, C5H5"}, "face": "CoAl(110)", "about": "Part of a network of reactions for the thermal atomic layer deposition of CoAl on itself. The slab was cut from the crystal at rev-vdW-DF2's lattice (a = 2.839 Å), and is 6.2 Å thick, with its lowest 50% of atoms held and Al and Co outermost. It's the face that NiAl and RhAl have lowest in rev-vdW-DF2, and its surface energy is 5% above that of CoAl's own lowest, (210), at the middle of the film's range of chemical potentials. In rev-vdW-DF2's tests of this slab with Cl, CO and an adatom, a finer k-mesh than the energies' moved an energy of adsorption by up to 0.02 eV (0.8%), a wider cell (where the site was the same) by 0.006 eV (0.3%), and more held layers by 0.04 eV (1.9%), where the percentages are of those energies' mean size. The clean slab has no moment in rev-vdW-DF2, but r²SCAN+rVV10 has a magnetic state that is 41 meV an atom lower, which isn't used.", "method": "Plane-wave PAW DFT in our DFT code. rev-vdW-DF2 made the structures and vibrations, from starts that learned potentials proposed, and r²SCAN+rVV10, optB88-vdW and RPBE are single points on those structures. optB88-vdW is close kin to rev-vdW-DF2, so their agreement shows little, and RPBE has no dispersion, so it binds large fragments too weakly. A star marks what is adsorbed. Each fragment is alone in its cell on a clean face, where a film that grows is crowded and rough. Energies are electronic, with no zero-point energy unless they say so. The slab is Al32Co32, with its lowest 32 atoms held, in a cell of 0.91 nm² by 22.5 Å, with a dipole correction. Its k-mesh is 2×2 shifted for structures and 3×3 shifted for energies, which are extrapolated from a Gaussian smearing of 0.2 eV. Each energy had a search for lower electronic states. rev-vdW-DF2's also tested for a magnet, and the other methods have spin only where it found one. Wavenumbers are with the slab held still, so by the reduced mass the stretch of a bond to one of its atoms is too low, by up to about half where that atom is much the lighter. Reactants and products are each at their lowest found, and apart, from runs that aren't among those timed here. Atoms count as bonded within 1.22 times the sum of their covalent radii plus 0.1 Å, and hollows of different stacking aren't told apart.", "search": "The learned potential PET-MAD began 18 scans and 40 guesses with the bonds half made, and refined the lowest, which it also tried at 24 other places. Another learned potential climbed from 32 copies of the lowest tops. DFT tried 1 of the lowest paths, and a lower one may exist. Moves between sites and conformers are taken to be faster than the step. One calculator jumped between all these structures, which is the likely cause of any warning on its trajectory's energy.", "known_errors": ["Against 15 barriers of small molecules on Ru, Rh, Ir and NiAl, derived from measurements (three are those of functionals that match molecular beams, one of them RPBE), the mean absolute error was 0.41 eV (46% of the mean size) in rev-vdW-DF2, 0.50 (55%) in r²SCAN+rVV10, 0.35 (39%) in optB88-vdW and 0.16 (18%) in RPBE. On average rev-vdW-DF2 put the 7 from the gas 0.56 eV (77%) too low, the 5 splittings on the surface 0.29 eV (31%) too low and the 3 recombinations 0.28 eV (22%) too high. In rev-vdW-DF2, 29 differences between them of over 0.2 eV (0.87 on average) were 58% off, and 86% had the right sign. So rev-vdW-DF2 missed our pass mark (0.2 eV and 25%, with differences under 50% off and 85% right in sign). RPBE met it. Trends between faces are barely tested. No measured case had a halogen, a precursor or a large ligand, or was on Mo or a silicide.", "In all 26 whole reactions that were checked against tabulated enthalpies (of metal halides, carbonyls and RuO₄), all four methods put the way from the gaseous precursor to the film too far uphill, by a mean 1.6 to 1.9 eV a molecule (47% to 57% of the mean size). Their spread doesn't show this error, and how it's shared among the steps is unknown.", "A random 162 steps were searched again on PET-MAD alone, about three times as hard and from another seed. In rev-vdW-DF2 its top was over 0.1 eV lower (about 14% of a typical barrier) in 24, and that much higher in 11. Only 10 of the lower ones were converged saddles that lead to the products, and those were at most 0.5 eV lower.", "As a test of the program alone, VASP made r²SCAN+rVV10 single points on the same structures for 1099 steps of smaller fragments without spin. Its barriers differed from our DFT code's by a mean 0.004 eV (0.6% of their mean size), and by at most 0.03."], "outcome": "The top is a saddle that was converged on DFT's forces, with a negative curvature along its mode. DFT relaxations from its two sides gave the structures before and after it. Those could stop at 0.05 eV/Å, so either may be a shelf and no true minimum.", "top_above_the_reactants_eV": {"rev-vdW-DF2": 0.33, "r²SCAN+rVV10": 0.43, "optB88-vdW": 0.36, "RPBE": 0.68, "range": "0.35 eV, 78% of their mean size (0.10 eV without RPBE)"}, "reaction_energy_eV": {"rev-vdW-DF2": -0.31, "r²SCAN+rVV10": -0.25, "optB88-vdW": -0.41, "RPBE": -0.81, "range": "0.56 eV, 126% of their mean size (0.16 eV without RPBE)", "signs": "agree"}, "rates": {"about": "By transition-state theory, at kT/h over the highest in free energy of the top and the two sides, with no tunnelling, diffusion or count of equivalent paths. Where two fragments meet, a constant is per site, and is to be multiplied by both coverages. The adsorbate's atoms vibrate harmonically on a rigid slab, with imaginary modes and those under 50 cm⁻¹ raised to that, which understates the entropy of what is loosely bound.", "°C": [200, 300, 400], "forward": {"rev-vdW-DF2_zero_point_change_to_the_top_eV": -0.01, "rev-vdW-DF2_prefactor_over_the_top_at_300_°C_per_s": "1.3e+12", "log10_rate_constant_per_s": {"rev-vdW-DF2": [8.7, 9.3, 9.7], "r²SCAN+rVV10": [7.7, 8.4, 9.0], "optB88-vdW": [8.4, 9.0, 9.5], "RPBE": [5.0, 6.2, 7.1], "range": [3.7, 3.1, 2.6], "range_without_RPBE": [1.0, 0.9, 0.7]}}, "backward": {"rev-vdW-DF2_zero_point_change_to_the_top_eV": -0.07, "rev-vdW-DF2_prefactor_over_the_top_at_300_°C_per_s": "2.1e+10", "log10_rate_constant_per_s": {"rev-vdW-DF2": [4.3, 5.3, 6.1], "r²SCAN+rVV10": [3.8, 4.9, 5.7], "optB88-vdW": [2.9, 4.2, 5.1], "RPBE": [-4.8, -2.2, -0.3], "range": [9.1, 7.5, 6.4], "range_without_RPBE": [1.4, 1.1, 1.0]}}}, "in_rev-vdW-DF2": {"apart": {"AlCpI*": "Al to 2 Al and 2 Co; C to 1 Co (×2); C to 1 Al and 1 Co (×2); C to 1 Al", "Al(Cp)*": "Al to 2 Al and 2 Co", "I*": "I to 2 Al and 2 Co"}, "along_the_path": {"before": {"eV_against_the_top_on_the_structures_mesh": -0.25, "parting_Al1–I12_Å": 3.16, "bonded": "Al to 2 Al and 2 Co; C to 1 Co (×2); C to 1 Al and 1 Co (×2); I to 2 Al and 2 Co"}, "top": {"eV_against_the_top_on_the_structures_mesh": 0.0, "parting_Al1–I12_Å": 4.08, "bonded": "Al to 2 Al and 2 Co; C to 1 Co (×2); C to 1 Al and 1 Co (×2); I to 1 Al and 1 Co"}, "after": {"eV_against_the_top_on_the_structures_mesh": -0.36, "parting_Al1–I12_Å": 5.7, "bonded": "Al to 2 Al and 2 Co; C to 1 Co (×2); C to 1 Al and 1 Co (×2); I to 2 Al and 2 Co"}}, "at_the_top": {"bonds_to_the_slab_Å": {"Al1–Co(s)": [2.32, 2.39], "Al1–Al(s)": [2.51, 2.95], "C2–Co(s)": [2.11], "C6–Co(s)": [2.11], "C8–Co(s)": [2.07], "C8–Al(s)": [2.52], "C10–Co(s)": [2.08], "C10–Al(s)": [2.52], "I12–Co(s)": [2.57], "I12–Al(s)": [3.2]}, "own_bonds_Å": {"Al1–C4": 2.1, "C2–C4": 1.53, "C4–C6": 1.53, "C6–C8": 1.45, "C2–C10": 1.45, "C8–C10": 1.5}, "bader_charge_e": "not given, as its basins were doubtful", "work_function_eV": {"clean": 5.0, "with_it": 4.22}, "d_band_centre_of_the_bonded_atoms_when_clean_eV": -0.72, "largest_move_of_a_slab_atom_Å": 0.25, "wavenumbers_cm-1": "20i 39 108 138 144 156 225 239 313 323 329 398 541 565 718 727 835 841 846 907 911 951 960 975 1023 1035 1125 1203 1244 1281 1313 2841 3013 3025 3037 3049", "structure_Å": "Al1 0.00 0.00 1.65; C2 1.61 -2.68 1.94; H3 0.88 -3.33 2.42; C4 1.59 -1.20 2.31; H5 1.50 -1.14 3.42; C6 3.00 -0.74 1.94; H7 3.38 0.17 2.42; C8 3.86 -1.89 1.83; H9 4.84 -1.93 2.31; C10 2.99 -3.11 1.84; H11 3.34 -4.03 2.33; I12 -2.40 -3.21 2.41; Al(s) 1.30 -1.00 -0.25; Al(s) -2.03 1.36 0.00; Co(s) -1.17 -0.94 -0.20; Co(s) 0.45 1.36 -0.18; Co(s) 2.10 -3.27 -0.03; Co(s) 3.71 -1.00 -0.03; Al(s) 4.57 -3.33 -0.11; Al(s) -0.35 -3.30 -0.05; Co(s) -2.82 -3.24 -0.13"}}, "doubts": ["Some of these results are doubtful; see the notes after them."], "notes_on_the_results": {"doubts": ["AlCpI* has a ring that lies on the slab, and holds its Al by only one carbon, so it's well on the way to splitting."]}, "run_times": ["a search for a fragment's poses with the learned potential PET-MAD (76 atoms): 905 s on 16 vCPUs (AMD EPYC).", "a search for a step's saddles with the learned potential PET-MAD (76 atoms): 721 s on 16 vCPUs (AMD EPYC).", "rev-vdW-DF2 search for a saddle and its ends in our DFT code, with the learned potential PET-MAD choosing the steps (76 atoms): 342 s on 16 vCPUs (AMD EPYC).", "rev-vdW-DF2 relaxation of a slab in our DFT code (64 atoms): 17 s on 16 vCPUs (AMD EPYC).", "rev-vdW-DF2 single point on a slab in our DFT code, with a search for lower electronic states, 3 runs (64 to 76 atoms): 11 to 538 s each on 16 vCPUs (AMD EPYC).", "r²SCAN+rVV10 single point on a slab in our DFT code, with a search for lower electronic states, 2 runs (64 to 76 atoms): 62 to 125 s each on 16 vCPUs (AMD EPYC).", "optB88-vdW single point on a slab in our DFT code, with a search for lower electronic states, 2 runs (64 to 76 atoms): 23 to 50 s each on 16 vCPUs (AMD EPYC).", "RPBE single point on a slab in our DFT code, with a search for lower electronic states, 2 runs (64 to 76 atoms): 15 to 43 s each on 16 vCPUs (AMD EPYC).", "searches for saddles and their ends with a learned potential, and not DFT (76 atoms): 31 s on one shared H100.", "rev-vdW-DF2 force constants of an adsorbate by finite differences in our DFT code, 2 runs (76 atoms): 329 to 537 s each on 16 vCPUs (AMD EPYC)."]}